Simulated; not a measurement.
{"formula": "Ag3IrI2F6", "space_group": "C2/m", "property": "relaxed structure and formation energy", "method": {"name": "r²SCAN", "program": "Our DFT code, and our DFT code for spin–orbit coupling, in r²SCAN's locally collinear form", "known_error": "On oxides and halides in our tests, it missed measured formation enthalpies by 0.07 eV per atom and volumes by 1% on average. Its competing phases and elements may have used any of our builds. Put on one zero, their energies agreed within 0.13 meV per atom in nine of ten, but about one magnetic run in fifty ended in another state."}, "notes": ["A learned potential took the relaxation's first steps, and DFT finished it. No distortion of lower symmetry was looked for, except any that an order of spins or orbitals brings, so the crystal may be unstable against one.", "The hull is built from a list of measured and predicted phases of these elements, in the same method. Most of those were relaxed by a learned potential and then loosely by DFT, which in a few left the potential's cell as it was.", "In our tests the cohesive energies of 22 transition metals missed by 0.4 eV per atom on average, and a compound carries its elements' errors in proportion.", "A label such as Ag1 counts that element's sites, in the structure's order.", "The formation energy is relative to fcc Ag, fcc Ir, solid I₂ and F₂ molecules.", "Our list of phases has no other structure of this formula, so none was compared.", "Without a U, r²SCAN can turn an insulating oxide or halide with moments into a metal.", "The magnetic orders were compared without spin–orbit coupling, which is strong on Ir, and can change which is lowest.", "r²SCAN can give a metal moments that are too large, or that the real one lacks, and can choose the wrong order."], "caution": "Some of these results are doubtful; see the notes after them.", "values": {"formation_energy_eV_per_atom": -1.188, "energy_above_hull_meV_per_atom": 0, "cohesive_energy_eV_per_atom": 3.15, "band_gap_eV": 0.0, "states_at_fermi_level_per_eV_per_atom": 0.14, "unenhanced_sommerfeld_coefficient_mJ_per_K2_per_mol_of_atoms": 0.34, "density_g_per_cm3": 6.14, "volume_Å3_per_atom": 19.91, "magnetic_order": "antiferromagnetic", "kind_of_order_is_decided_in_this_method": true, "net_moment_μB_per_formula_unit": 0.0, "formation_energy_with_spin_orbit_eV_per_atom": -1.2, "band_gap_with_spin_orbit_eV": 0.0, "states_at_fermi_level_with_spin_orbit_per_eV_per_atom": null, "dimensions_of_bonding": 3, "is_polar": false, "nearest_neighbours_Å": {"Ir–F": 1.88, "Ag–I": 2.7}, "neighbours": {"Ag1": "2 I at 2.70 Å and 4 F at 2.72 Å", "Ag2": "4 I (2 at 2.70 and 2 at 3.63 Å), 4 F (2 at 2.77 and 2 at 2.81 Å) and 2 Ag at 3.51 Å", "Ir": "6 F (2 at 1.88 and 4 at 1.93 Å) [IrF₆ octahedron, angles 86 to 94°]", "I": "5 Ag (3 at 2.70 and 2 at 3.63 Å)", "F1": "1 Ir at 1.88 Å and 2 Ag at 2.81 Å", "F2": "1 Ir at 1.93 Å and 2 Ag at 2.72 and 2.77 Å"}, "shortest_distances_of_other_pairs_Å": {"Ag–Ir": 3.85}, "lowest_mixture_of_other_formulas": [{"formula": "Ag2IrF6", "space_group": "P4_2/mnm", "share_of_atoms": 0.629, "formation_energy_eV_per_atom": -1.488, "structure_is_from": "OQMD"}, {"formula": "AgI", "space_group": "P6_3mc", "share_of_atoms": 0.22, "formation_energy_eV_per_atom": -0.311, "structure_is_from": "the Materials Project"}, {"formula": "IF5", "space_group": "C2/c", "share_of_atoms": 0.097, "formation_energy_eV_per_atom": -1.686, "structure_is_from": "the Materials Project"}, {"formula": "IrI3", "space_group": "C2/m", "share_of_atoms": 0.054, "formation_energy_eV_per_atom": -0.22, "structure_is_from": "the Materials Project"}], "energy_above_that_mixture_meV_per_atom": -9}, "structure": {"cell": {"a": 13.728, "b": 7.015, "c": 4.962, "beta": 89.86}, "sites": [["Ag", "2a", 0, 0, 0], ["Ag", "4f", 0.25, 0.25, 0.5], ["Ir", "2d", 0, 0.5, 0.5], ["I", "4i", 0.1916, 0, 0.1204], ["F", "4i", 0.3885, 0, 0.7212], ["F", "8j", 0.0633, 0.3016, 0.7028]], "relaxed_in": "r²SCAN", "before_relaxation": {"source": "a calculated one from the Alexandria database", "space_group": "C2/m", "cell": {"a": 13.799, "b": 7.231, "c": 5.168, "beta": 93.22}, "sites": [["Ag", "2a", 0, 0, 0], ["Ag", "4f", 0.25, 0.25, 0.5], ["Ir", "2d", 0, 0.5, 0.5], ["I", "4i", 0.1934, 0, 0.1285], ["F", "4i", 0.3851, 0, 0.6999], ["F", "8j", 0.0627, 0.3075, 0.7092]]}}, "notes_on_the_results": {"notes": ["The values with spin–orbit coupling rest on a further run, with no atom moved and the spins started along c. All the others leave it out. In our tests on six compounds, our DFT code and VASP differed by 0.01 eV per atom on average in the coupling's effect on the formation energy. The states vary steeply with energy near the Fermi level, so their average can be far from the density at that level itself.", "The states at the Fermi level are averaged over about 0.1 eV. Its bands overlap so little that this average may be what gives it most of them, so they and the Sommerfeld coefficient are only rough.", "Through its 2 I and 4 F, Ag1 shares edges with 4 Ag, and corners with 4 Ag (Ag–I–Ag 117°) and 4 Ir. Through its 4 I and 4 F, Ag2 shares faces with 2 Ag, edges with 4 Ag and 2 Ir, and corners with 6 Ag. Through its 6 F, Ir shares edges with 4 Ag, and corners with 4 Ag.", "Any gap is under 0.05 eV, as the valence and conduction bands touch or nearly do. They are at most 0.03 eV apart.", "With spin–orbit coupling it has no gap, as the valence and conduction bands overlap by at least 0.10 eV.", "The run with the coupling was started afresh, and also from larger moments. The starts ended within 0.1 meV per atom of each other, and the first is given. The spins' common axis was held where it started, and another may be lower in energy.", "With spin–orbit coupling, Ir's spin density can point many ways within each atom, and r²SCAN has no unique form for that. The run with it takes the locally collinear form, which follows the spin's direction at each point. The gap and Ir's spin can depend strongly on that choice, and on the code. The projected form, which is our DFT code's default and takes only the spin along one axis, tends to give narrower gaps, and the multicollinear form wider ones. None is known to be the most accurate. We haven't tested this form's energies or densities of states against another code.", "No value is given for the states at the Fermi level with spin–orbit coupling, since the states vary too steeply with energy there for an average to describe them."]}, "run_times": {"relaxation_and_ground_state": ["The learned potential PET-MAD, first guess at the structure, which DFT may not use (12 atoms): 11 s on 4 vCPUs (AMD EPYC).", "Our DFT code, r²SCAN single point, 2 runs (12 atoms): 8 s (120 k-points, light settings) and 15 s (48 k-points, spin-polarised) on 4 vCPUs (AMD EPYC).", "Our DFT code, r²SCAN single point, 15 runs (spin-polarised, light settings): from 7 s (12 atoms, 120 k-points) to 43 s (24 atoms, 64 k-points) on 16 vCPUs, summing to 3.9 min.", "Our DFT code, r²SCAN relaxation, 3 runs (spin-polarised): from 31 s (12 atoms, 360 k-points, 2 steps) to 50 s (12 atoms, 160 k-points, 15 steps) on 16 vCPUs, summing to 2.1 min.", "Our DFT code, r²SCAN single point with band energies, 2 runs (24 atoms, 180 k-points, spin-polarised): 50 s (bands at 35 k-points) and 2.9 min (bands at 162 k-points) on 16 vCPUs (AMD EPYC).", "Our DFT code, r²SCAN single point with band energies (24 atoms, 40 k-points, bands at 11 k-points, with the density of states on a finer mesh, spin-polarised): 2.2 min on 16 vCPUs (Intel Xeon).", "Our DFT code, r²SCAN+SOC single point with band energies, 2 runs (24 atoms, 40 k-points, bands at 11 k-points, with a search for the band edges over many further k-points, with the density of states on a finer mesh): 8.4 to 12 min each on 16 vCPUs (Intel Xeon).", "Together these used 8.5 vCPU-hours."]}}